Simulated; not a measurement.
{"material": "amorphous Zr₀.₉Ta₀.₁O₂.₀₅ on AlGaAs₂", "family": "amorphous insulators on silicon, germanium and other cubic channels", "design": {"channel": "AlGaAs2", "host": "Zr", "guest": "Ta", "share": 0.1, "nitrogen": 0}, "what": "one periodic stack of amorphous Zr₀.₉Ta₀.₁O₂.₀₅ and AlGaAs₂(001), with two interfaces", "formula": "Al24Ga24Ta4Zr37As40O96", "method": "A stack is periodic, with two abrupt interfaces on AlGaAs₂(001), and has no native oxide, interlayer, hydrogen or fixed charge. Both of the channel's faces end in Al and Ga. The insulator has just enough extra anions to take the electrons of the faces' cut bonds. The channel is an unstrained, ordered cell of eight atoms, and not a random alloy. The insulator was melted and quenched between the faces by the learned potential PET-MAD, with every mass set to 25 u, under restraints that keep the channel whole, its back bonds free of anions, the anions apart and the film unpolarised. Then r²SCAN relaxed it for up to about eight steps at one k-point, with the channel's inner planes held, and lined up the two sides by the potentials at their atoms. The insulator's edges are medians over 6 cells of the glass alone, which PET-MAD quenched and r²SCAN relaxed. They are from PBE0 with 1/ε∞ of exact exchange, in one snapshot of PET-MAD's zero-point and 300 K vibrations. The channel's edges are HSE06's at r²SCAN's lattice, with the valence edge raised as spin–orbit coupling raises r²SCAN's. The code is our DFT code, but for the channel's lattice and spin–orbit shift and the glass's ε∞, which are VASP's.", "check_against_measurements": {"summary": "This method failed its check, against internal photoemission from one group on 12 channels and photoemission from seven groups on silicon. Between channels, a change in the insulator's conduction edge over the channel's valence edge was 0.68 eV off (root mean square), where 0.5 was allowed and predicting no change gives 0.70. A change of insulator was 0.69 eV off for electrons, against 0.64, and 0.87 for holes, against 0.92. Without silica, both were about twice as far off as predicting no change. Against internal photoemission, the conduction edges of insulators other than silica lay 0.5 eV too low on silicon, on average, and 0.5 eV too high on germanium. Barriers for holes were 0.7 eV too high on average, and Al₂O₃'s and HfO₂'s on silicon 0.9 to 2.3 eV too high. Nine of the alloy channels weren't compared, SiGe among them. The channel's gap, which the barrier for electrons subtracts, is unchecked, as are the density, the permittivity and the bonds.", "properties": {}}, "caveats": ["The potential feels no long-range field, and it sets where the ions near the interface end up, and so the interface's dipole. Melting eight pairs again in r²SCAN moved their mean barriers by up to 0.7 eV, and the standard errors leave that out.", "A stack has a gap if r²SCAN gives it over 0.3 eV at its one k-point. The others are averaged in, and the mean is unsound if they are the majority.", "By our own rule, a cell is partly crystallised if its cations' strongest Bragg peak is over half a perfect crystal's. Glassy ones have 0.15 to 0.4 of it, and some lie between.", "The hybrid's gaps of these glasses can miss those of real films by about 2 eV either way. Silica's is 9.9 eV against a measured 8.9 (Afanas'ev and Stesmans, 2000)."], "this_stack": {"electron_barrier_ev": 1.01, "hole_barrier_ev": 2.698, "r2scan_gap_at_one_k_point_ev": 2.079}, "mean_of_all_stacks": {"electron_barrier_ev": 0.723, "hole_barrier_ev": 2.984, "percent_with_a_gap": 100.0}, "partly_crystallised": false, "strongest_bragg_peak_of_the_cations": 0.456, "mean_atom_of_the_channel_faces": {"bonds_to_insulator_anions": 1.938, "bonds_to_insulator_cations": 0.0, "bonds_along_the_face": 0.0, "share_with_under_four_bonds": 0.062}, "largest_force_left_ev_angstrom": 0.102, "quench_ps": 13.8, "structure_from_learned_potential": {"lattice_angstrom": [[11.347, 0.0, 0.0], [0.0, 11.347, 0.0], [0.0, 0.0, 31.001]], "sites_fractional": [["Al", 0.9611, 0.9682, 0.4537], ["Ga", 0.2611, 0.26, 0.4505], ["Al", 0.015, 0.5229, 0.4552], ["Ga", 0.2305, 0.7377, 0.4617], ["Al", 0.5174, 0.0133, 0.4568], ["Ga", 0.719, 0.2267, 0.4622], ["Al", 0.5447, 0.5448, 0.4642], ["Ga", 0.7527, 0.7564, 0.4476], ["As", 0.1217, 0.3791, 0.4106], ["As", 0.3803, 0.1228, 0.4101], ["As", 0.1233, 0.8756, 0.4135], ["As", 0.3817, 0.6305, 0.4181], ["As", 0.6235, 0.3815, 0.4171], ["As", 0.8681, 0.1285, 0.414], ["As", 0.6229, 0.8824, 0.4077], ["As", 0.8787, 0.6249, 0.4078], ["Al", 0.998, 0.2503, 0.3669], ["Ga", 0.2507, 0.9995, 0.3667], ["Al", 0.004, 0.7522, 0.365], ["Ga", 0.2552, 0.5038, 0.3682], ["Al", 0.5023, 0.2551, 0.3672], ["Ga", 0.7517, 0.0042, 0.3648], ["Al", 0.4968, 0.7506, 0.3667], ["Ga", 0.7497, 0.4954, 0.3666], ["As", 0.1246, 0.125, 0.3203], ["As", 0.3754, 0.375, 0.3203], ["As", 0.1246, 0.625, 0.3203], ["As", 0.3754, 0.875, 0.3203], ["As", 0.6246, 0.125, 0.3203], ["As", 0.8754, 0.375, 0.3203], ["As", 0.6246, 0.625, 0.3203], ["As", 0.8754, 0.875, 0.3203], ["Al", 0.0, 0.0, 0.2745], ["Ga", 0.25, 0.25, 0.2745], ["Al", 0.0, 0.5, 0.2745], ["Ga", 0.25, 0.75, 0.2745], ["Al", 0.5, 0.0, 0.2745], ["Ga", 0.75, 0.25, 0.2745], ["Al", 0.5, 0.5, 0.2745], ["Ga", 0.75, 0.75, 0.2745], ["As", 0.1246, 0.375, 0.2288], ["As", 0.3754, 0.125, 0.2288], ["As", 0.1246, 0.875, 0.2288], ["As", 0.3754, 0.625, 0.2288], ["As", 0.6246, 0.375, 0.2288], ["As", 0.8754, 0.125, 0.2288], ["As", 0.6246, 0.875, 0.2288], ["As", 0.8754, 0.625, 0.2288], ["Al", 0.0, 0.25, 0.183], ["Ga", 0.25, 0.0, 0.183], ["Al", 0.0, 0.75, 0.183], ["Ga", 0.25, 0.5, 0.183], ["Al", 0.5, 0.25, 0.183], ["Ga", 0.75, 0.0, 0.183], ["Al", 0.5, 0.75, 0.183], ["Ga", 0.75, 0.5, 0.183], ["As", 0.1246, 0.125, 0.1373], ["As", 0.3754, 0.375, 0.1373], ["As", 0.1246, 0.625, 0.1373], ["As", 0.3754, 0.875, 0.1373], ["As", 0.6246, 0.125, 0.1373], ["As", 0.8754, 0.375, 0.1373], ["As", 0.6246, 0.625, 0.1373], ["As", 0.8754, 0.875, 0.1373], ["Al", 0.9955, 0.0073, 0.0928], ["Ga", 0.248, 0.2546, 0.0898], ["Al", 0.0053, 0.4972, 0.0896], ["Ga", 0.2454, 0.7497, 0.0912], ["Al", 0.501, 0.0038, 0.0901], ["Ga", 0.7529, 0.2469, 0.0905], ["Al", 0.4947, 0.5055, 0.0909], ["Ga", 0.7401, 0.757, 0.092], ["As", 0.1288, 0.3749, 0.0393], ["As", 0.3787, 0.1327, 0.0448], ["As", 0.1176, 0.8809, 0.0502], ["As", 0.3703, 0.6299, 0.0424], ["As", 0.6159, 0.3694, 0.0461], ["As", 0.8889, 0.1359, 0.0429], ["As", 0.6178, 0.8793, 0.0405], ["As", 0.8778, 0.6375, 0.0499], ["Al", 0.0484, 0.2191, 0.989], ["Ga", 0.2398, 0.007, 0.0054], ["Al", 0.9745, 0.7868, 0.0028], ["Ga", 0.2675, 0.4892, 0.992], ["Al", 0.472, 0.2748, 0.9951], ["Ga", 0.7777, 0.99, 0.0034], ["Al", 0.444, 0.7939, 0.9979], ["Ga", 0.7362, 0.5184, 0.0153], ["O", 0.9548, 0.9961, 0.8646], ["O", 0.226, 0.542, 0.9379], ["O", 0.9033, 0.9483, 0.6667], ["O", 0.8485, 0.4399, 0.8335], ["O", 0.8938, 0.6143, 0.6568], ["O", 0.8673, 0.3785, 0.6196], ["O", 0.3762, 0.5346, 0.6419], ["Zr", 0.889, 0.8942, 0.5426], ["O", 0.1928, 0.7946, 0.891], ["O", 0.9958, 0.1885, 0.6532], ["O", 0.4758, 0.4551, 0.7213], ["Zr", 0.3382, 0.102, 0.8461], ["Ta", 0.3864, 0.8758, 0.5459], ["O", 0.9529, 0.7725, 0.8877], ["O", 0.5647, 0.1909, 0.7258], ["O", 0.0015, 0.015, 0.505], ["Zr", 0.2052, 0.3582, 0.8149], ["O", 0.1904, 0.1968, 0.4979], ["O", 0.9798, 0.538, 0.8907], ["Zr", 0.3052, 0.4474, 0.6943], ["O", 0.6526, 0.6541, 0.4793], ["Zr", 0.2837, 0.8911, 0.6887], ["Zr", 0.6298, 0.1358, 0.5551], ["O", 0.0189, 0.7031, 0.7213], ["O", 0.5598, 0.2805, 0.8676], ["O", 0.4691, 0.2458, 0.5596], ["Zr", 0.1397, 0.8518, 0.5939], ["O", 0.2074, 0.2251, 0.5921], ["Zr", 0.4428, 0.6876, 0.6292], ["Zr", 0.3598, 0.1248, 0.6034], ["O", 0.0115, 0.9842, 0.5887], ["O", 0.4873, 0.1738, 0.6433], ["O", 0.3351, 0.8917, 0.9764], ["O", 0.263, 0.7795, 0.5196], ["O", 0.7649, 0.7705, 0.5512], ["O", 0.2462, 0.9939, 0.5609], ["Zr", 0.6948, 0.7972, 0.7793], ["Zr", 0.7001, 0.3406, 0.8274], ["Ta", 0.61, 0.4997, 0.7483], ["Zr", 0.8667, 0.0886, 0.6297], ["Zr", 0.6635, 0.1624, 0.9081], ["O", 0.0455, 0.714, 0.8128], ["O", 0.8047, 0.6294, 0.7813], ["O", 0.3002, 0.2515, 0.8767], ["O", 0.8569, 0.8646, 0.4752], ["Ta", 0.6287, 0.2212, 0.6694], ["O", 0.3613, 0.997, 0.7405], ["Zr", 0.1034, 0.6507, 0.9163], ["Zr", 0.8712, 0.3804, 0.551], ["O", 0.7165, 0.6162, 0.8661], ["Zr", 0.3488, 0.8388, 0.7899], ["O", 0.9912, 0.2974, 0.9461], ["O", 0.569, 0.6459, 0.7778], ["O", 0.489, 0.0977, 0.8158], ["O", 0.0546, 0.2986, 0.846], ["O", 0.2677, 0.1982, 0.7922], ["Zr", 0.064, 0.3177, 0.6203], ["Zr", 0.3612, 0.8417, 0.9073], ["Ta", 0.8585, 0.6341, 0.7212], ["O", 0.613, 0.6263, 0.617], ["O", 0.6881, 0.8157, 0.9174], ["O", 0.7775, 0.0207, 0.5681], ["O", 0.7504, 0.5094, 0.5673], ["O", 0.142, 0.1055, 0.9767], ["O", 0.3749, 0.3585, 0.4736], ["Zr", 0.7515, 0.5061, 0.6357], ["O", 0.4411, 0.9211, 0.4914], ["Zr", 0.452, 0.5838, 0.8312], ["O", 0.2737, 0.2716, 0.6915], ["O", 0.121, 0.8236, 0.6608], ["O", 0.8821, 0.8826, 0.9741], ["Zr", 0.9385, 0.3672, 0.7767], ["O", 0.7474, 0.0531, 0.949], ["Zr", 0.1594, 0.6202, 0.7658], ["O", 0.7252, 0.039, 0.8661], ["O", 0.7009, 0.5843, 0.7028], ["Zr", 0.0837, 0.6163, 0.6592], ["Zr", 0.1993, 0.1632, 0.7318], ["Zr", 0.6202, 0.6542, 0.9182], ["O", 0.4244, 0.7831, 0.682], ["O", 0.9351, 0.4844, 0.7286], ["O", 0.2544, 0.4516, 0.7597], ["O", 0.7327, 0.3859, 0.7614], ["O", 0.3824, 0.3814, 0.9688], ["O", 0.2558, 0.4939, 0.5451], ["Zr", 0.6457, 0.6506, 0.5495], ["Zr", 0.0645, 0.873, 0.8392], ["O", 0.218, 0.8098, 0.7486], ["O", 0.4714, 0.7376, 0.946], ["O", 0.521, 0.8634, 0.7751], ["O", 0.4841, 0.0133, 0.5706], ["O", 0.4003, 0.0045, 0.8953], ["O", 0.3286, 0.4572, 0.8477], ["Zr", 0.4241, 0.3633, 0.9008], ["O", 0.0286, 0.4665, 0.58], ["O", 0.4415, 0.7571, 0.856], ["O", 0.9787, 0.948, 0.7821], ["O", 0.5005, 0.5273, 0.8929], ["O", 0.7019, 0.1992, 0.6082], ["O", 0.3219, 0.8185, 0.6056], ["O", 0.0232, 0.7721, 0.5522], ["O", 0.7577, 0.1238, 0.681], ["O", 0.9551, 0.4743, 0.5036], ["O", 0.1515, 0.663, 0.6034], ["Zr", 0.3942, 0.3935, 0.5329], ["O", 0.8237, 0.2142, 0.8039], ["O", 0.8121, 0.801, 0.7287], ["O", 0.6957, 0.5633, 0.9627], ["O", 0.1324, 0.4443, 0.6597], ["O", 0.5206, 0.5128, 0.5198], ["O", 0.0546, 0.6928, 0.9719], ["O", 0.7472, 0.2673, 0.5203], ["O", 0.2926, 0.027, 0.6499], ["Zr", 0.9478, 0.3598, 0.8898], ["O", 0.1279, 0.0116, 0.7137], ["Zr", 0.9962, 0.8929, 0.7141], ["Zr", 0.109, 0.5859, 0.5446], ["Zr", 0.5344, 0.0456, 0.7591], ["O", 0.7072, 0.9866, 0.7714], ["O", 0.779, 0.2856, 0.8908], ["O", 0.0652, 0.2601, 0.7556], ["Zr", 0.8237, 0.9097, 0.9061], ["Zr", 0.8385, 0.0367, 0.8121], ["O", 0.5312, 0.226, 0.9466], ["O", 0.5604, 0.4452, 0.8076], ["O", 0.7946, 0.8287, 0.8302], ["O", 0.2175, 0.6107, 0.7031], ["O", 0.0674, 0.485, 0.7994], ["O", 0.6136, 0.1082, 0.4851], ["O", 0.9787, 0.2329, 0.5643], ["O", 0.2419, 0.9477, 0.8279], ["Zr", 0.1072, 0.1189, 0.5433], ["O", 0.3113, 0.6609, 0.7984], ["Zr", 0.8768, 0.6399, 0.8441], ["O", 0.4933, 0.7501, 0.5611], ["O", 0.118, 0.6227, 0.477], ["O", 0.6552, 0.3837, 0.6669]]}, "structure_after_r2scan": {"lattice_angstrom": [[11.347, 0.0, 0.0], [0.0, 11.347, 0.0], [0.0, 0.0, 31.001]], "sites_fractional": [["Al", 0.9623, 0.9624, 0.4553], ["Ga", 0.2518, 0.2524, 0.4518], ["Al", 0.0098, 0.5143, 0.4566], ["Ga", 0.229, 0.7289, 0.4654], ["Al", 0.5167, 0.0089, 0.4572], ["Ga", 0.7273, 0.219, 0.4597], ["Al", 0.549, 0.538, 0.4632], ["Ga", 0.7517, 0.7524, 0.448], ["As", 0.1188, 0.3751, 0.4108], ["As", 0.3762, 0.1184, 0.4116], ["As", 0.1246, 0.8686, 0.4157], ["As", 0.3818, 0.627, 0.4198], ["As", 0.6265, 0.3752, 0.4168], ["As", 0.8724, 0.1209, 0.4131], ["As", 0.6225, 0.8788, 0.408], ["As", 0.8784, 0.6214, 0.4087], ["Al", 0.9973, 0.2481, 0.3662], ["Ga", 0.2483, 0.9958, 0.3671], ["Al", 0.0034, 0.7503, 0.3656], ["Ga", 0.2542, 0.5019, 0.3689], ["Al", 0.4992, 0.2517, 0.3678], ["Ga", 0.7504, 0.0012, 0.3644], ["Al", 0.4946, 0.7481, 0.367], ["Ga", 0.7488, 0.494, 0.3664], ["As", 0.1246, 0.125, 0.3203], ["As", 0.3754, 0.375, 0.3203], ["As", 0.1246, 0.625, 0.3203], ["As", 0.3754, 0.875, 0.3203], ["As", 0.6246, 0.125, 0.3203], ["As", 0.8754, 0.375, 0.3203], ["As", 0.6246, 0.625, 0.3203], ["As", 0.8754, 0.875, 0.3203], ["Al", 0.0, 0.0, 0.2745], ["Ga", 0.25, 0.25, 0.2745], ["Al", 0.0, 0.5, 0.2745], ["Ga", 0.25, 0.75, 0.2745], ["Al", 0.5, 0.0, 0.2745], ["Ga", 0.75, 0.25, 0.2745], ["Al", 0.5, 0.5, 0.2745], ["Ga", 0.75, 0.75, 0.2745], ["As", 0.1246, 0.375, 0.2288], ["As", 0.3754, 0.125, 0.2288], ["As", 0.1246, 0.875, 0.2288], ["As", 0.3754, 0.625, 0.2288], ["As", 0.6246, 0.375, 0.2288], ["As", 0.8754, 0.125, 0.2288], ["As", 0.6246, 0.875, 0.2288], ["As", 0.8754, 0.625, 0.2288], ["Al", 0.0, 0.25, 0.183], ["Ga", 0.25, 0.0, 0.183], ["Al", 0.0, 0.75, 0.183], ["Ga", 0.25, 0.5, 0.183], ["Al", 0.5, 0.25, 0.183], ["Ga", 0.75, 0.0, 0.183], ["Al", 0.5, 0.75, 0.183], ["Ga", 0.75, 0.5, 0.183], ["As", 0.1246, 0.125, 0.1373], ["As", 0.3754, 0.375, 0.1373], ["As", 0.1246, 0.625, 0.1373], ["As", 0.3754, 0.875, 0.1373], ["As", 0.6246, 0.125, 0.1373], ["As", 0.8754, 0.375, 0.1373], ["As", 0.6246, 0.625, 0.1373], ["As", 0.8754, 0.875, 0.1373], ["Al", 0.9981, 0.0051, 0.0928], ["Ga", 0.2488, 0.2533, 0.0901], ["Al", 0.0044, 0.4964, 0.0891], ["Ga", 0.248, 0.747, 0.0916], ["Al", 0.5021, 0.0023, 0.0906], ["Ga", 0.7529, 0.248, 0.0905], ["Al", 0.497, 0.5039, 0.0903], ["Ga", 0.7421, 0.7532, 0.0922], ["As", 0.1298, 0.373, 0.0394], ["As", 0.3788, 0.1294, 0.0451], ["As", 0.1217, 0.878, 0.0503], ["As", 0.3712, 0.6272, 0.0421], ["As", 0.6175, 0.3698, 0.0439], ["As", 0.8888, 0.1338, 0.0437], ["As", 0.6197, 0.8761, 0.0419], ["As", 0.8732, 0.6317, 0.0477], ["Al", 0.0459, 0.2153, 0.991], ["Ga", 0.2416, 0.0046, 0.0046], ["Al", 0.9794, 0.7793, 0.0043], ["Ga", 0.271, 0.4837, 0.9917], ["Al", 0.4724, 0.2696, 0.9954], ["Ga", 0.7807, 0.9837, 0.0054], ["Al", 0.4496, 0.7923, 0.9994], ["Ga", 0.7328, 0.5179, 0.0079], ["O", 0.9639, 0.9909, 0.8679], ["O", 0.2321, 0.5376, 0.9377], ["O", 0.9345, 0.9408, 0.6794], ["O", 0.8357, 0.4348, 0.8386], ["O", 0.889, 0.6164, 0.6568], ["O", 0.8876, 0.369, 0.6249], ["O", 0.3679, 0.515, 0.6392], ["Zr", 0.8895, 0.8784, 0.5429], ["O", 0.2021, 0.7901, 0.892], ["O", 0.0219, 0.172, 0.6682], ["O", 0.4647, 0.43, 0.7179], ["Zr", 0.3454, 0.0925, 0.8378], ["Ta", 0.4017, 0.8655, 0.5473], ["O", 0.966, 0.7664, 0.8918], ["O", 0.59, 0.1436, 0.7153], ["O", 0.003, 0.0042, 0.5073], ["Zr", 0.1952, 0.3413, 0.8162], ["O", 0.1768, 0.1924, 0.4998], ["O", 0.9766, 0.5342, 0.8942], ["Zr", 0.2947, 0.4422, 0.6931], ["O", 0.656, 0.6461, 0.4795], ["Zr", 0.3033, 0.8699, 0.6803], ["Zr", 0.6502, 0.1276, 0.5521], ["O", 0.0111, 0.701, 0.7234], ["O", 0.5525, 0.2488, 0.8659], ["O", 0.4628, 0.2228, 0.5531], ["Zr", 0.1481, 0.8227, 0.5863], ["O", 0.2127, 0.2065, 0.5933], ["Zr", 0.4478, 0.661, 0.626], ["Zr", 0.3709, 0.1189, 0.6004], ["O", 0.0178, 0.9535, 0.5909], ["O", 0.4772, 0.2045, 0.6409], ["O", 0.3431, 0.8904, 0.975], ["O", 0.263, 0.7728, 0.5236], ["O", 0.7674, 0.755, 0.5523], ["O", 0.2536, 0.9819, 0.5611], ["Zr", 0.6911, 0.7703, 0.7928], ["Zr", 0.6921, 0.325, 0.8296], ["Ta", 0.6027, 0.473, 0.7442], ["Zr", 0.9109, 0.0619, 0.6339], ["Zr", 0.6596, 0.1461, 0.9093], ["O", 0.052, 0.7086, 0.8159], ["O", 0.8312, 0.6175, 0.7833], ["O", 0.3007, 0.2342, 0.8711], ["O", 0.8539, 0.8613, 0.476], ["Ta", 0.6318, 0.2113, 0.6605], ["O", 0.3977, 0.9364, 0.7347], ["Zr", 0.1076, 0.6452, 0.9181], ["Zr", 0.8829, 0.3551, 0.5563], ["O", 0.7001, 0.6405, 0.8522], ["Zr", 0.3474, 0.8283, 0.785], ["O", 0.9813, 0.2949, 0.9498], ["O", 0.5694, 0.6182, 0.7739], ["O", 0.4854, 0.1008, 0.802], ["O", 0.0534, 0.2956, 0.8526], ["O", 0.2462, 0.1858, 0.7866], ["Zr", 0.0842, 0.3001, 0.6278], ["Zr", 0.3713, 0.8328, 0.908], ["Ta", 0.8472, 0.6374, 0.7214], ["O", 0.6157, 0.5936, 0.6154], ["O", 0.7031, 0.7987, 0.9168], ["O", 0.7833, 0.0144, 0.5691], ["O", 0.7709, 0.4918, 0.5694], ["O", 0.142, 0.1045, 0.9772], ["O", 0.3695, 0.35, 0.4726], ["Zr", 0.7622, 0.4877, 0.6387], ["O", 0.4451, 0.9111, 0.4918], ["Zr", 0.4524, 0.5599, 0.8296], ["O", 0.2367, 0.273, 0.683], ["O", 0.1361, 0.8068, 0.6573], ["O", 0.8883, 0.8782, 0.9765], ["Zr", 0.9213, 0.383, 0.7771], ["O", 0.7451, 0.041, 0.9509], ["Zr", 0.1577, 0.6087, 0.768], ["O", 0.7316, 0.0228, 0.8687], ["O", 0.7008, 0.5641, 0.7026], ["Zr", 0.0772, 0.6223, 0.6615], ["Zr", 0.1546, 0.174, 0.7256], ["Zr", 0.6117, 0.6501, 0.9111], ["O", 0.4345, 0.7479, 0.6796], ["O", 0.93, 0.4808, 0.7252], ["O", 0.2406, 0.4374, 0.7596], ["O", 0.7332, 0.3754, 0.7637], ["O", 0.3806, 0.3718, 0.968], ["O", 0.2687, 0.487, 0.5446], ["Zr", 0.657, 0.6264, 0.5495], ["Zr", 0.072, 0.8663, 0.8442], ["O", 0.2082, 0.7987, 0.7457], ["O", 0.4842, 0.7341, 0.9488], ["O", 0.5265, 0.8446, 0.7924], ["O", 0.4949, 0.9963, 0.5719], ["O", 0.4141, 0.9875, 0.8858], ["O", 0.3245, 0.4434, 0.8474], ["Zr", 0.4242, 0.3425, 0.9002], ["O", 0.0545, 0.4065, 0.5735], ["O", 0.4559, 0.7139, 0.8668], ["O", 0.9953, 0.9487, 0.7844], ["O", 0.5186, 0.4905, 0.8884], ["O", 0.68, 0.2419, 0.5975], ["O", 0.3285, 0.7987, 0.6062], ["O", 0.0235, 0.7558, 0.5462], ["O", 0.7533, 0.0968, 0.6563], ["O", 0.9566, 0.4633, 0.5062], ["O", 0.1345, 0.6407, 0.6009], ["Zr", 0.4018, 0.3797, 0.5311], ["O", 0.8092, 0.2005, 0.8082], ["O", 0.7652, 0.7783, 0.7328], ["O", 0.6981, 0.5541, 0.9536], ["O", 0.1234, 0.452, 0.6573], ["O", 0.5333, 0.4946, 0.5184], ["O", 0.0663, 0.688, 0.9744], ["O", 0.7721, 0.2477, 0.5172], ["O", 0.3353, 0.0106, 0.6486], ["Zr", 0.9386, 0.3551, 0.8934], ["O", 0.166, 0.0043, 0.7132], ["Zr", 0.04, 0.8852, 0.7244], ["Zr", 0.1107, 0.5529, 0.5435], ["Zr", 0.5534, 0.0137, 0.7551], ["O", 0.7148, 0.9639, 0.7776], ["O", 0.77, 0.2744, 0.8937], ["O", 0.0339, 0.2588, 0.76], ["Zr", 0.8328, 0.9024, 0.9093], ["Zr", 0.8434, 0.0264, 0.8154], ["O", 0.5272, 0.2167, 0.9466], ["O", 0.5483, 0.4166, 0.8033], ["O", 0.8251, 0.8231, 0.8327], ["O", 0.2136, 0.6027, 0.7048], ["O", 0.0596, 0.4829, 0.8025], ["O", 0.6173, 0.1043, 0.4833], ["O", 0.9775, 0.19, 0.5805], ["O", 0.2471, 0.9355, 0.8238], ["Zr", 0.1125, 0.1026, 0.5461], ["O", 0.3151, 0.6521, 0.7976], ["Zr", 0.885, 0.6363, 0.8463], ["O", 0.5033, 0.7337, 0.5599], ["O", 0.1212, 0.607, 0.4781], ["O", 0.6723, 0.3649, 0.676]]}, "definitions": "The barrier for holes is the channel's valence edge less the insulator's, and that for electrons is the insulator's conduction edge less the channel's. By our own rule, the glass's valence edge passes over one filled level for every 20 anions, which in oxides usually puts it 0.2 to 0.7 eV under the highest, and with nitrogen can put it further. Its conduction edge passes over up to as many empty levels that are spread over fewer than ten atoms.", "run_times": ["r²SCAN and HSE06 on the channel's crystal in our DFT code (8 atoms): 41 s on 16 vCPUs (AMD EPYC).", "melt, quench and vibrations of the glass with PET-MAD, 6 runs (107 atoms): 2,308 to 2,404 s each on 4 vCPUs (AMD EPYC).", "r²SCAN relaxation of the glass in our DFT code, 6 runs (107 atoms): 113 to 614 s each on 16 vCPUs (AMD EPYC, Intel Xeon).", "levels of the glass in our DFT code, once with HSE06 and twice with dielectric-dependent PBE0, 6 runs (107 atoms): 336 to 632 s each on 16 vCPUs (AMD EPYC, Intel Xeon).", "melt and quench of the insulator on the channel with PET-MAD, 10 runs (225 atoms): 626 to 1,430 s each on 16 vCPUs (AMD EPYC, Intel Xeon).", "r²SCAN relaxation of the stack in our DFT code, 10 runs (225 atoms): 174 to 459 s each on 16 vCPUs (AMD EPYC, Intel Xeon)."]}